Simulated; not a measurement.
{"formula": "Mn3Ir", "space_group": "Pm-3m", "property": "relaxed structure and ground state", "method": {"name": "rVV10", "program": "VASP 6.6.1", "in_general": "The crystal is relaxed with density functional theory in VASP, a plane-wave PAW code, using rVV10, a nonlocal van der Waals functional, with spin. DFT starts from a learned potential's guess (PET-MAD or PET-OMat) where that lies near the starting structure, and from the starting structure too where the guess goes far. A few collinear magnetic orders are tried wherever a moment survives, and the relaxation keeps the starting symmetry unless such an order lowers it. All this is at 0 K, for perfectly ordered crystals, without zero-point energy, spin–orbit coupling or a Hubbard U. VASP gives the energies, forces and stresses, and our own optimiser moves the atoms and the cell, with the stress corrected for the finite cutoff.", "caveats": ["This functional's exchange is a GGA's, which makes a magnetic insulator's gap far too narrow, or closes it. In our test rev-vdW-DF2 gave NiCl₂ 1.0 eV, where HSE06 gave 4.2."]}, "notes": ["This functional's exchange is a GGA's, which makes a magnetic insulator's gap far too narrow, or closes it. In our test rev-vdW-DF2 gave NiCl₂ 1.0 eV, where HSE06 gave 4.2."], "caution": "Some of these results are doubtful; see the notes after them.", "structure": {"cell": {"a": 3.699}, "sites": [["Mn", "3c", 0, 0.5, 0.5], ["Ir", "1a", 0, 0, 0]], "relaxed_in": "rVV10", "starting_structure": "a calculated one from the Alexandria database", "before_relaxation": {"space_group": "Pm-3m", "cell": {"a": 3.694}, "sites": [["Mn", "3c", 0, 0.5, 0.5], ["Ir", "1a", 0, 0, 0]]}}, "values": {"volume_Å3_per_atom": 12.65, "density_g_per_cm3": 11.72, "formation_energy_eV_per_atom": -0.19, "band_gap_eV": 0.0, "magnetic_order": "ferrimagnetic", "net_spin_moment_μB_per_formula_unit": 1.3, "largest_atomic_spin_moment_μB": 2.5}, "notes_on_the_results": {"notes": ["Relaxed Mn₃Ir: space group Pm-3m, 4 atoms in the primitive cell, 12.65 Å³ per atom, 11.72 g/cm³", "Neighbours: Mn has 8 Mn at 2.62 Å and 4 Ir at 2.62 Å [cuboctahedron]. Ir has 12 Mn at 2.62 Å [cuboctahedron]. The shortest Ir–Ir distance is 3.70 Å.", "Formation energy: −0.190 eV per atom, from antiferromagnetic γ-Mn (space group I4/mmm, not its usual form) and fcc Ir (space group Fm-3m).", "Magnetism: ferrimagnetic, with a net moment of 1.30 μB per formula unit (μ₀M = 0.300 T). Spins are opposed in 2/3 of the Mn–Mn pairs at 2.62 Å and in none at 3.70 Å. The moments within atomic spheres, whose radii are about 0.4 of each atom's shortest bond and so grow with it, are Mn 1.87 and −2.50 μB.", "This is the lowest state found from 13 collinear starts. On the structure relaxed from parallel spins, rougher runs with fewer k-points give the states these energies in meV per Mn, by the share of Mn–Mn pairs that are opposed: this order (2/3 at 2.58 Å and none at 3.65 Å), −139; 2/3 at 2.58 Å and 1/3 at 3.65 Å (1.5 μB on Mn), −48; half at 2.58 Å and all at 3.65 Å (1.3 μB on Mn), −27; half at 2.58 Å and 2/3 at 3.65 Å (1.2 μB on Mn), −11.1; parallel (0.7 μB on Mn), 0. With each relaxed and with the full k-points, this state lies 157 meV per Mn below parallel spins. The list leaves out further states, from +0.5 up.", "By our own fit to the orders' energies, the couplings compete. So a non-collinear order, which this search leaves out, is likely to be lower.", "Band gap (rVV10): none, so it is a metal. The density of states at the Fermi level, averaged over about 0.1 eV, is 0.86 per eV per atom. Its spin polarisation is 22%, in favour of the minority spin."], "on_the_method": {"caveats": ["Its ground state is ferrimagnetic by opposed spins, unequal in size or number, on sites that are all alike in the starting structure."]}}, "run_times": {"this_calculation": ["VASP, rVV10 single point, 17 runs (light settings): from 26 s (4 atoms, 500 k-points) to 3.0 min (8 atoms, 250 k-points, spin-polarised) on 16 vCPUs, summing to 20 min.", "The learned potential PET-OMat, finite-difference Hessian to precondition DFT's relaxation, 8 runs: from 6 s (4 atoms) to 9 s (8 atoms) on 4 vCPUs (Intel Xeon), summing to 60 s.", "VASP, rVV10 relaxation, 8 runs (spin-polarised): from 2.4 min (4 atoms, 500 k-points, 4 steps) to 18 min (8 atoms, 200 k-points, 5 steps) on 16 vCPUs, summing to 64 min.", "VASP, rVV10 single point with band energies (4 atoms, 2,000 k-points, bands at 209 k-points, spin-polarised): 2.4 min on 16 vCPUs (AMD EPYC).", "Together these used 23 vCPU-hours."]}}